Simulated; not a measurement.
{"material": "amorphous Zr₂Al₂O₇", "defect": "Si in place of Al", "method": "These results are calculated by density functional theory, in the hybrid HSE06 unless a key names another functional. The film is modelled by 6 periodic cells, with no surface, which were chosen from 8 for a low energy and a wide gap. First the learned potential PET-MAD-S 1.6 quenched them from the melt at about 60 K/ps, with springs to keep hot anions from pairing. r²SCAN then aged each by keeping whichever of over 100 local disturbances lowered it, and r²SCAN+rVV10 relaxed it to zero stress. Plain r²SCAN then relaxed its atoms once more. Each site is a random Al atom of a cell. The film only relaxes about the defect, and isn't melted or annealed with it, so an impurity that was there during growth may be bonded otherwise. Our plane-wave PAW DFT code relaxed each charge at fixed volume and spin, first in r²SCAN (500 eV) from distorted starts and from the neighbouring charges' structures, and then in HSE06 (450 eV) from the best of those, at Γ. Spin–orbit coupling and zero-point motion are left out. Charged cells have Kumagai and Oba's correction, and vertical levels that of Gake et al., both in our own code, with the film's dielectric constants from perturbation theory in r²SCAN, at Γ in one to three of its cells.", "known_error": "In our tests, mostly on vacancies, H and main-group guests in oxides and nitrides, a site's thermodynamic level in HSE06 moved by 0.05 eV in VASP at the same structures (root mean square), by 0.2 in a cell four times as large, and by 0.2 with 60% more starts, which moved a mean of six sites by 0.1. Most hardly moved, and a few by 1 eV or more. Those starts moved HSE06's vertical levels by 0.4 eV, and formation energies in both HSE06 and r²SCAN by 0.2, apart from two sites in Si₃N₄. Where we compared them, HSE06's gaps of such cells lay from about 1.5 eV under measured ones (SiO₂ and AlN) to about 1 over (Nb₂O₅), so whether a level near an edge is in a real film's gap isn't settled.", "check_against_measurements": "In HSE06, eleven vertical levels in amorphous oxides were 0.9 eV from measured absorption, photoemission and detrapping energies (root mean square), which misses our bar of 0.6, though an absorption also has the attraction that these leave out. The error in a change was 1.2 eV, against 2.1 for predicting none. HSE06's thermodynamic levels in two silicate glasses failed against redox potentials in melts: under 80% of pairs were in order, and changes were worse than predicting none. A melt compensates each charge and these cells don't, and the errors follow the defect's charge, by about 1 eV for each unit.", "definitions": "A level is the Fermi level at which two relaxed charges are equal in energy, whatever barrier lies between them. A vertical level keeps the atoms of its first charge, and has no attraction between electron and hole. Each method's edges are its own highest filled and lowest empty levels of the same cell with nothing added. They can be tail states, and they and the film's own traps can lie on the miscoordinated atoms that a fast quench leaves. U is the level at which a charge gains an electron less that at which it loses one. It is given only at sites where every carrier is on or beside the defect, and the spin on the Si changes in both steps with no bond between anions made or broken, so its mean needn't be the difference of the mean levels. A carrier counts as spread if under about half of it lies in a sphere of 15 atoms' volume. So small a cell can't hold a shallow, hydrogen-like state. A state with no unpaired electron is spin-restricted. Each method has its own state of each charge, which is the lowest that it found, except that one with a spread carrier has to be 0.7 eV lower to count, and one with a carrier trapped elsewhere 0.5 eV. Charges that weren't tried can be lower, as the film itself can trap further carriers. A bond is any contact within 0.45 Å of the covalent radii's sum that no third atom bridges at over 80°. Formation energies have the Fermi level at the method's own valence edge, and exchange atoms with Si and fcc Al. They leave out what the glass itself gained, where undoing the defect shows a gain. If the Si held all the change, its formal valence would be the charge plus 3. An atom's spin or share is that in its Voronoi cell.", "charges_tried": ["+1", "0", "−1"], "site": "3 of 6", "place_angstrom": [5.32, 5.04, 1.35], "bonds_of_the_Al_that_was_there_in_r2scan": "O at 1.73, O at 1.74, O at 1.76, O at 1.80 Å", "the_host_cells_atoms_by_number_of_bonds_in_r2scan": {"Al": {"4": 6, "5": 11, "6": 3}, "O": {"2": 1, "3": 41, "4": 27, "5": 1}, "Zr": {"6": 5, "7": 9, "8": 6}}, "structure_before_relaxing_made_from_the_r2scan_host": {"lattice_angstrom": [[10.714, -0.112, -0.117], [-0.111, 10.955, 0.181], [-0.117, 0.184, 10.579]], "positions_angstrom": {"Al1": [8.22, 5.97, 4.53], "Al2": [-0.12, 9.54, 8.45], "Al3": [1.67, 11.92, 8.99], "Al4": [3.03, 5.37, 9.95], "Al5": [2.36, 6.04, 5.57], "Al6": [3.88, 1.42, 3.73], "Al7": [2.24, 8.37, 7.06], "Al8": [3.09, 9.42, 4.25], "Al9": [0.44, 10.5, 5.94], "Al10": [8.19, 6.18, 1.5], "Al11": [6.21, 10.92, 4.42], "Al12": [10.07, 7.25, 6.2], "Al13": [9.05, 4.87, 7.51], "Al14": [2.43, 8.72, 9.98], "Al15": [0.48, 9.7, 2.77], "Al16": [6.4, 0.67, 9.99], "Al17": [9.58, 0.92, 4.0], "Al18": [8.04, 8.99, 10.18], "Al19": [10.27, 1.46, 7.39], "O20": [3.46, 7.43, 6.14], "O21": [1.35, 4.75, 6.34], "O22": [5.18, 2.95, 7.46], "O23": [4.55, 4.38, 10.53], "O24": [7.58, 3.0, 1.59], "O25": [10.49, 10.19, 4.18], "O26": [0.03, 1.33, 9.42], "O27": [7.52, 8.66, 8.51], "O28": [3.18, 10.85, 3.2], "O29": [9.52, 5.05, 0.88], "O30": [9.71, 9.64, 9.77], "O31": [1.08, 7.31, 6.11], "O32": [3.54, 7.08, 9.63], "O33": [7.69, 10.77, 10.78], "O34": [8.66, 0.64, 7.5], "O35": [5.28, 4.23, 2.88], "O36": [8.04, 10.95, 4.48], "O37": [4.25, 8.09, 3.63], "O38": [9.62, 4.55, 9.16], "O39": [3.62, 9.01, 1.01], "O40": [9.45, 2.41, 0.06], "O41": [1.24, 5.3, 9.75], "O42": [9.86, 9.13, 6.68], "O43": [9.32, 5.28, 5.77], "O44": [4.66, 10.03, 5.07], "O45": [3.22, 2.28, 2.34], "O46": [9.79, 1.19, 2.27], "O47": [10.56, 1.17, 5.52], "O48": [6.85, 3.41, 5.56], "O49": [5.54, 9.14, 7.09], "O50": [0.85, 3.25, 1.36], "O51": [8.86, 7.26, 0.18], "O52": [2.43, 5.87, 3.78], "O53": [8.99, 2.66, 4.07], "O54": [9.31, 3.02, 7.04], "O55": [4.94, 0.8, 0.14], "O56": [1.74, 8.62, 3.27], "O57": [7.41, 7.53, 2.46], "O58": [2.77, 5.2, 1.28], "O59": [2.07, 10.51, 10.01], "O60": [8.18, 5.06, 3.06], "O61": [6.55, 6.13, 5.12], "O62": [6.73, 2.38, 9.48], "O63": [6.9, 5.35, 0.56], "O64": [1.14, 8.31, 8.6], "O65": [1.11, 2.54, 7.71], "O66": [3.78, 1.5, 5.49], "O67": [9.22, 7.45, 4.58], "O68": [6.28, -2.27, 10.36], "O69": [6.42, 0.61, 5.99], "O70": [7.17, 8.8, 5.33], "O71": [0.19, 4.42, 3.54], "O72": [3.35, 1.3, 7.99], "O73": [9.58, 9.36, 1.94], "O74": [1.88, 2.93, 4.71], "O75": [3.47, 9.21, 8.28], "O76": [1.38, 7.54, 0.54], "O77": [9.65, 6.64, 7.86], "O78": [4.77, 6.65, 1.66], "O79": [1.06, -0.05, 1.41], "O80": [2.39, 2.13, 10.19], "O81": [5.61, 6.62, 7.51], "O82": [6.43, 9.87, 2.97], "O83": [0.66, 10.96, 7.73], "O84": [7.36, 4.45, 8.02], "O85": [3.86, 4.81, 5.86], "O86": [3.2, 4.16, 8.53], "O87": [5.94, 11.2, 8.5], "O88": [2.13, 9.81, 5.86], "O89": [5.67, 1.46, 3.52], "Zr90": [3.04, 0.32, 0.98], "Zr91": [10.71, 3.5, 5.26], "Zr92": [9.77, 0.45, 11.0], "Zr93": [5.72, 4.83, 6.61], "Zr94": [4.5, 0.0, 6.83], "Zr95": [7.2, 2.18, 7.24], "Zr96": [2.76, 7.1, 2.16], "Zr97": [7.54, 9.91, 7.02], "Zr98": [5.23, 8.06, 8.8], "Zr99": [9.63, 3.32, 2.13], "Zr100": [2.14, 3.94, 2.8], "Zr101": [8.36, 9.04, 3.54], "Zr102": [10.45, 6.58, 9.86], "Zr103": [5.53, 8.5, 1.83], "Zr104": [5.37, 7.84, 5.46], "Zr105": [7.83, 4.01, 10.19], "Zr106": [4.36, 2.7, 9.4], "Zr107": [0.49, 3.38, 9.95], "Zr108": [6.79, 3.18, 3.46], "Zr109": [2.87, 3.12, 6.61], "Si110": [5.32, 5.04, 1.35]}}, "gap_in_hse06_ev": 5.06, "gap_in_r2scan_ev": 3.94, "levels": [{"charges": "+1/0", "above_valence_edge_in_hse06_ev": 4.43, "below_conduction_edge_in_hse06_ev": 0.63, "above_valence_edge_in_r2scan_ev": 3.66, "notes_on_hse06": ["Here a carrier lies mainly on the film's atoms beyond the defect's first neighbours at charge 0, in a trap that the film has anyway or that the defect made."]}, {"charges": "0/−1", "above_valence_edge_in_hse06_ev": 5.16, "below_conduction_edge_in_hse06_ev": -0.09, "above_valence_edge_in_r2scan_ev": 3.94, "notes_on_hse06": ["Here it lies above the conduction edge, so charge −1 is at best metastable.", "Here a carrier lies mainly on the film's atoms beyond the defect's first neighbours at charge 0, in a trap that the film has anyway or that the defect made."]}], "vertical_levels": [{"from_charge": "−1", "to_charge": "0", "above_valence_edge_in_hse06_ev": 2.29, "below_conduction_edge_in_hse06_ev": 2.77}], "states_in_hse06": [{"charge": "+1", "unpaired_electrons": 0, "lowest_of_the_charges_tried_at_fermi_levels": "below 4.43 eV", "formation_energy_in_r2scan_ev": -1.79, "correction_included_in_hse06_ev": 0.12, "bonds_of_the_added_Si": "O at 1.60, O at 1.62, O at 1.64, O at 1.66 Å", "other_minima": [{"uncorrected_energy_over_this_in_hse06_ev": 0.22, "unpaired_electrons": 0}], "unpaired_electrons_tried_in_either_method": [0], "starts": {"HSE06": 2, "r²SCAN": 8}, "largest_force_ev_per_angstrom": 0.038, "relaxed_positions_of_atoms_that_moved_over_0.15_angstrom": {"O35": [5.39, 4.26, 2.69]}}, {"charge": "0", "unpaired_electrons": 1, "carriers": "some trapped elsewhere in the film", "lowest_of_the_charges_tried_at_fermi_levels": "above 4.43 eV", "formation_energy_in_r2scan_ev": 1.87, "bonds_of_the_added_Si": "O at 1.61, O at 1.62, O at 1.64, O at 1.65 Å", "atoms_with_most_spin": [{"atom": "Zr95", "spin": 0.43, "from_the_added_atom_angstrom": 5.8, "bonds": "O at 2.17, O at 2.20, O at 2.21, O at 2.30, O at 2.30, O at 2.31, O at 2.34, O at 2.65 Å"}, {"atom": "Zr105", "spin": 0.22, "from_the_added_atom_angstrom": 3.4, "bonds": "O at 2.04, O at 2.08, O at 2.13, O at 2.20, O at 2.25, O at 2.28, O at 2.37 Å"}], "other_minima": [{"uncorrected_energy_over_this_in_hse06_ev": 0.34, "unpaired_electrons": 1}, {"uncorrected_energy_over_this_in_hse06_ev": 1.11, "unpaired_electrons": 1, "carriers": "on or beside the defect"}], "unpaired_electrons_tried_in_either_method": [1], "starts": {"HSE06": 4, "r²SCAN": 13}, "largest_force_ev_per_angstrom": 0.019, "relaxed_positions_of_atoms_that_moved_over_0.15_angstrom": {"O35": [5.42, 4.25, 2.68], "O62": [6.56, 2.39, 9.56], "Zr105": [7.9, 3.87, 10.13]}}, {"charge": "−1", "unpaired_electrons": 0, "carriers": "on or beside the defect", "formation_energy_in_r2scan_ev": 5.82, "correction_included_in_hse06_ev": 0.1, "bonds_of_the_added_Si": "O at 1.71, O at 1.72, O at 1.84, O at 1.85, Al at 2.48 Å", "other_minima": [{"uncorrected_energy_over_this_in_hse06_ev": -0.46, "unpaired_electrons": 2, "carriers": "some trapped elsewhere in the film"}], "unpaired_electrons_tried_in_either_method": [0, 2], "starts": {"HSE06": 2, "r²SCAN": 20}, "largest_force_ev_per_angstrom": 0.03, "relaxed_positions_of_atoms_that_moved_over_0.15_angstrom": {"Al4": [3.1, 5.55, 10.05], "Al16": [6.4, 0.51, 9.91], "O23": [5.6, 3.68, 10.55], "O32": [3.46, 7.3, 9.61], "O35": [5.31, 4.31, 2.43], "O58": [2.56, 5.31, 1.35], "O62": [6.97, 2.06, 9.2], "O75": [3.45, 9.3, 8.07], "O86": [3.44, 4.24, 8.75], "O87": [5.76, 10.7, 8.61], "Zr95": [7.29, 2.26, 7.09], "Zr98": [5.21, 8.24, 8.78], "Zr105": [7.65, 3.82, 10.24], "Zr108": [6.69, 3.36, 3.37], "Si110": [5.23, 5.03, 0.88]}}]}